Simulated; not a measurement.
{"fragment": "Ti(CH3)2Cp2", "formula": "TiC12H16", "covered_by": "CH3CH(CH2)CH3*, 5 in the cell, or 2.7 a nm²", "abbreviations": {"CH3CH(CH2)CH3": "isobutyl, C4H9", "Cp": "cyclopentadienyl, C5H5"}, "face": "Al₃Ti(110)", "about": "Part of a network of reactions for the thermal atomic layer deposition of Al3Ti on itself. The slab was cut from the crystal at rev-vdW-DF2's lattice (a = 3.833, c = 8.610 Å), and is 8.1 Å thick, with its lowest 57% of atoms held and Al outermost. In rev-vdW-DF2 it had the lowest surface energy of 23 endings of 9 low-index faces that aren't polar, each in its smallest cell, at chemical potentials midway between those of the film's equilibria with its two neighbouring solids. In rev-vdW-DF2's tests of this slab with Cl, CO and an adatom, a finer k-mesh than the energies' moved an energy of adsorption by up to 0.03 eV (1.9%), a wider cell (where the site was the same) by 0.007 eV (0.5%), and more held layers by 0.07 eV (4.5%), where the percentages are of those energies' mean size.", "method": "Plane-wave PAW DFT in our DFT code. rev-vdW-DF2 made the structures and vibrations, from starts that learned potentials proposed, and r²SCAN+rVV10, optB88-vdW and RPBE are single points on those structures. optB88-vdW is close kin to rev-vdW-DF2, so their agreement shows little. RPBE has no dispersion, so it binds large fragments too weakly, to the slab and to each other. A star marks what is adsorbed. Energies are electronic, with no zero-point energy unless they say so. PET-MAD ran with D3 dispersion. The slab is Al88Ti24, with its lowest 64 atoms held, in a cell of 1.87 nm² by 27.5 Å, with a dipole correction. Its k-mesh is 2×2 shifted for structures and 2×2 shifted for energies, which are extrapolated from a Gaussian smearing of 0.2 eV. Each energy had a search for lower electronic states. rev-vdW-DF2's also tested for a magnet, and the other methods have spin only where it found one. In a bond or a structure the slab's atoms are marked (s) and the layer's (l), and z is from the slab's highest atom under the layer alone. Atoms count as bonded within 1.22 times the sum of their covalent radii plus 0.1 Å, and hollows of different stacking aren't told apart. Wavenumbers are with the slab held still, so by the reduced mass the stretch of a bond to one of its atoms is too low, by up to about half where that atom is much the lighter. The layer is held still too, so the stretch of a heavy atom's bond to one of its light atoms can be several times too low. The layer's copies are spectators, and whatever the equation names is added to them. Every structure has that same count, which stay whole on the slab but are arranged anew, and its energy is taken against the layer alone, as its own search arranged it, which needn't be the lowest way. What is added can squeeze the spectators into the rest of a small cell, which can cost more than on a wide face at this coverage. Only a metal atom that is added, bare or in a complex, may bond to spectators, and not if one of its ligands is their like. Any other bond to one counts as another species, and so as another step. Whether such a layer would form, or last at a process's temperature, isn't tested here.", "the_layer_alone_in_rev-vdW-DF2": {"copies_by_their_bonds": {"C to 1 Al": 5}}, "known_errors": ["Against 9 binding energies of H, O and small molecules on Ru, Rh and Ir, derived from measurements, the mean absolute error was 0.33 eV (29% of the mean size) in rev-vdW-DF2, 0.49 (43%) in r²SCAN+rVV10, 0.33 (29%) in optB88-vdW and 0.29 (25%) in RPBE. In rev-vdW-DF2, all of them were too strong. RPBE's error is mostly that of NH₃ and two alkanes, which it binds too weakly or not at all. In rev-vdW-DF2, 7 differences between them of over 0.2 eV (0.61 on average) were 25% off, and 100% had the right sign. So rev-vdW-DF2 missed our pass mark (0.2 eV and 25%, with differences under 50% off and 85% right in sign). Trends between faces are barely tested. No measured case had a halogen, a precursor or a large ligand, or was on Mo or a compound.", "In all 26 whole reactions that were checked against tabulated enthalpies (of metal halides, carbonyls and RuO₄), all four methods put the way from the gaseous precursor to the film too far uphill, by a mean 1.6 to 1.9 eV a molecule (47% to 57% of the mean size). Their spread doesn't show this error, and how it's shared among the steps is unknown.", "That check is of clean faces. Among spectators only two values were checked, water's binding among O on Ru and CO's barrier to burning among O on Rh (with 0.44 of a layer, against the measured 0.5), and the mean absolute error was 0.18 eV (20% of the mean size) in rev-vdW-DF2, 0.33 (37%) in r²SCAN+rVV10, 0.18 (21%) in optB88-vdW and 0.27 (30%) in RPBE. These are too few for a pass.", "A lower arrangement may exist. A fragment that is no step's reactant has seldom had such a start.", "Of 161 random states and tops on covered faces, a search twice as long from another seed found one lower by over 0.1 eV for 29 (18%), by 1.12 eV at most, and only a higher one for 25. It found one for 1 of the 2 that had none.", "In 14 random cases with no spin in the narrower cells, VASP's r²SCAN+rVV10 gave the saddles' heights over their two ends within 0.008 eV of this program's on average (1.0% of their mean size), and 0.04 eV at worst."], "search": "The learned potential PET-MAD relaxed 56 starts, and then 32 changes to the lowest. The starts brought the free molecule down onto the layer or into a hole in it, or took its poses from the clean face, so a lower form may lie behind a barrier. Some were set aside, as it broke up (20 starts). Another learned potential relaxed the lowest again. DFT relaxed 5 of the proposed structures.", "reaction": "Ti(CH3)2Cp2(g) → Ti(CH3)2Cp2*", "its_energy_eV": {"covered": {"rev-vdW-DF2": -0.92, "r²SCAN+rVV10": -1.03, "optB88-vdW": -1.21, "RPBE": 0.97, "range": "2.18 eV, 211% of their mean size (0.29 eV without RPBE)", "signs": "differ, but only by RPBE's"}}, "in_rev-vdW-DF2": {"bonded": "C to 1 Al", "bonds_to_the_slab_Å": {"C2–Al(s)": [2.1]}, "own_bonds_Å": {"Ti1–C2": 2.41, "Ti1–C6": 2.17, "Ti1–C10": 2.41, "Ti1–C12": 2.41, "C10–C12": 1.42, "Ti1–C14": 2.39, "C12–C14": 1.42, "Ti1–C16": 2.36, "C14–C16": 1.42, "Ti1–C18": 2.38, "C10–C18": 1.41, "C16–C18": 1.42, "Ti1–C20": 2.36, "Ti1–C22": 2.4, "C20–C22": 1.42, "Ti1–C24": 2.42, "C22–C24": 1.41, "Ti1–C26": 2.42, "C24–C26": 1.42, "Ti1–C28": 2.38, "C20–C28": 1.42, "C26–C28": 1.41}, "bader_charge_e": -0.15, "bader_charges_e": {"Ti1": 1.66, "C2": -0.72, "C6": -0.36, "C10": -0.12, "C12": -0.12, "C14": -0.11, "C16": -0.14, "C18": -0.14, "C20": -0.15, "C22": -0.1, "C24": -0.13, "C26": -0.14, "C28": -0.13}, "work_function_eV": {"the_layer_alone": 4.25, "with_it": 3.55}, "moment_of_the_cell_μB": 0.15, "to_the_nearest_spectators_Å": ["H19–H(l) 2.08", "H11–H(l) 2.35", "H7–H(l) 2.36"], "structure_Å": "Ti1 0.00 0.00 4.35; C2 -0.11 -0.51 1.99; H3 -1.17 -0.44 2.24; H4 0.37 -1.47 2.21; H5 0.51 0.39 2.17; C6 -1.35 -1.63 4.82; H7 -2.31 -1.50 4.28; H8 -0.90 -2.59 4.50; H9 -1.58 -1.71 5.89; C10 2.31 -0.55 3.89; H11 2.70 -0.45 2.88; C12 1.70 -1.71 4.44; H13 1.54 -2.65 3.93; C14 1.31 -1.41 5.77; H15 0.81 -2.09 6.46; C16 1.65 -0.06 6.04; H17 1.50 0.47 6.97; C18 2.27 0.47 4.87; H19 2.67 1.47 4.74; C20 -0.91 1.61 5.81; H21 -0.74 1.53 6.88; C22 -2.02 1.06 5.11; H23 -2.82 0.47 5.54; C24 -1.88 1.40 3.75; H25 -2.56 1.12 2.94; C26 -0.71 2.19 3.60; H27 -0.34 2.60 2.67; C28 -0.11 2.32 4.88; H29 0.80 2.87 5.11; Al(s) -0.10 -0.38 -0.11; H(l) 3.22 3.35 4.03; H(l) 3.84 -2.34 2.05; H(l) -2.75 -2.33 2.12"}, "notes": ["So that value says nothing of the layer's effect, and isn't given."], "doubts": ["Some of these results are doubtful; see the notes after them."], "notes_on_the_results": {"doubts": ["Ti(CH3)2Cp2* had the program's warning on its electronic state: unconfirmed state.", "In rev-vdW-DF2 1 of 5 starts of Ti(CH3)2Cp2* didn't stay as they were. The lowest of those became Ti(CH3)Cp2* + CH3*, 0.57 eV above the given state, which may be short-lived.", "On PET-MAD 20 of 56 starts of Ti(CH3)2Cp2* broke up, so it may split where it reaches the slab, as most of those starts put it in a ready hole in the layer. Its state is only the lowest that stayed whole."]}, "run_times": ["a search for a fragment's layers with the learned potential PET-MAD (268 atoms): 9,400 s on 16 vCPUs (Intel Xeon).", "anneals by molecular dynamics, and relaxations with a learned potential, and not DFT (177 atoms): 71 s on one shared H100.", "relaxations with a learned potential, and not DFT, 2 runs (177 to 206 atoms): 2 to 3 s each on one shared H100.", "rev-vdW-DF2 relaxation of a slab in our DFT code, 9 runs (177 to 206 atoms): 157 to 1,003 s each on 16 vCPUs (AMD EPYC, Intel Xeon).", "rev-vdW-DF2 single point on a slab in our DFT code, with a search for lower electronic states, 3 runs (177 to 206 atoms): 57 to 1,007 s each on 16 vCPUs (AMD EPYC, Intel Xeon).", "a search for a fragment's poses with the learned potential PET-MAD (141 atoms): 1,487 s on 16 vCPUs (AMD EPYC).", "a search for a fragment's poses among spectators with the learned potential PET-MAD (206 atoms): 1,340 s on 16 vCPUs (AMD EPYC).", "r²SCAN+rVV10 single point on a slab in our DFT code, with a search for lower electronic states, 2 runs (177 to 206 atoms): 464 to 1,215 s each on 16 vCPUs (AMD EPYC, Intel Xeon).", "optB88-vdW single point on a slab in our DFT code, with a search for lower electronic states, 2 runs (177 to 206 atoms): 42 to 551 s each on 16 vCPUs (AMD EPYC, Intel Xeon).", "RPBE single point on a slab in our DFT code, with a search for lower electronic states, 2 runs (177 to 206 atoms): 37 to 166 s each on 16 vCPUs (AMD EPYC).", "rev-vdW-DF2 force constants of an adsorbate by finite differences in our DFT code, 5 runs (206 atoms): 819 to 1,874 s each on 16 vCPUs (AMD EPYC, Intel Xeon)."]}